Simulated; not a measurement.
{"title": "Dissociative adsorption, on bare Re(0001): WF₆ dissociates at its bond to F", "sort": "dissociative adsorption", "process": "Steps of this sort occur in chemical vapour and atomic layer deposition. These molecules and this surface are one of many combinations that were calculated for comparison, and need not be a working process.", "equation": "WF₆ → WF₅* + F*", "notation": "A star marks what is bound to the surface.", "surface": "bare Re(0001)", "molecules": ["WF₆, tungsten hexafluoride"], "series": [{"series": "on several surfaces: WF₆ dissociates at its bond to F", "what_changes": "the surface", "here": "bare Re(0001)"}, {"series": "on bare Re(0001): WL₆ dissociates at its bond to L", "what_changes": "the ligand L", "here": "F"}], "method": {"slab": "The slab was cut from the bulk crystal, with 4 atomic layers. The lowest 2 are held at the bulk's places. The cell has r²SCAN+rVV10's own lattice constants. For this record DFT relaxed all but the 32 held atoms of the slab's 64 (Re₆₄), in a periodic cell of 11.01 by 11.01 Å at 120° (1.05 nm²) that is 25 Å high.", "dft": "Plane-wave PAW DFT in our DFT code, with a cutoff of 570 eV (around which the plane waves fade out), a 3×3 mesh of k-points centred on Γ, Gaussian smearing of 0.2 eV and a dipole correction. Each gas is one molecule in a box, at the same cutoff. Structures were converged on r²SCAN+rVV10's own forces, to 0.03 eV/Å unless a doubt says otherwise, by our optimiser, in which a learned potential only chooses the next point. Each energy is then a single point with a search for lower electronic states, magnetic ones included. The values in rev-vdW-DF2 and RPBE are such single points on r²SCAN+rVV10's structures, and not those methods' own minima or saddles. RPBE has no dispersion term, so can put a state that dispersion binds, as it does a large adsorbed molecule, far too high.", "search": "Paths were searched with the potential PET-MAD (PET-MAD-S 1.6, learned from r²SCAN without spin), with D3(BJ) added. From 6 choices of reacting atoms it relaxed 224 poses with the bonds half made, tried to climb from 32 of them to saddles, and drove the bonds from 20 other starts, and found 34 paths, repeats included. The choices were of these sorts: over one Re atom; with the molecule's W brought to a Re atom bonded to nine Re, and its F to a Re atom bonded to nine Re; with only the ligand brought to a Re atom bonded to nine Re. A second learned potential made 188 further searches for saddles and relaxed 200 poses of the adsorbed gas. The path that is given began as the second potential's proposal. 9 of the lowest paths were then tried in DFT. The record gives one that runs downhill from the gas if there is one, and otherwise the lowest, preferring those without side reactions. Each saddle has a negative curvature in DFT, and was followed down on both sides. A lower path, or another reaction altogether, may exist. Any barrier between the gas and the path's start wasn't searched for in DFT.", "zero_point_terms": "They are harmonic, from the vibrations of 8 atoms at and around the reacting bonds, with all the others held. Each is for r²SCAN+rVV10's own states, and needn't suit a method whose value is between others.", "warnings": "The optimiser's points go through the program's interface for dynamics, which can warn of a trajectory's energy whenever the search jumps to an unrelated structure. A real change of electronic state at a given structure shows against its single point, and is then listed as a doubt."}, "known_errors": ["This sort of step missed our check against measurements. Against 10 barriers from the gas to the dissociation of H₂, CH₄ and NH₃ on elemental metals, derived from experiments, r²SCAN+rVV10 was off by 0.34 eV on average (55% of their mean size), and too low in 9. Of 24 differences over 0.3 eV between those cases, r²SCAN+rVV10 had the right sign in 24, and was off by 0.26 eV (35%) on average. Most of the references are for a rigid face, where ours relaxes. That of H₂ on Ru is on the way in from the gas, where ours is a later saddle. No precursor was checked.", "In 97 random steps of this kind, searched with one potential, a second search with twice the tries found a path more than 0.1 eV lower, or one with no barrier, in 16, where barriers averaged 0.9 eV. Three slower ones hadn't ended, and neither search can find a mechanism that wasn't among its routes.", "On our structures, mostly of non-metals, VASP's single points repeated 133 of r²SCAN+rVV10's barriers to 0.008 eV on average (1% of their mean size), and 159 reaction energies to 0.012 eV (1%). A finer k-mesh moved such values by under 0.01 eV on average (under 1%), and by 0.17 eV at most.", "Energies are electronic ones, extrapolated to no smearing, with no zero-point, thermal or entropy terms and no spin–orbit coupling. They hold for this slab and coverage, and the slab's size wasn't varied for this case."], "doubts": ["Some of these results are doubtful; see the notes after them."], "reacting_bonds": {"site_and_mechanism": "over one Re atom (as the search began, since a pair that it drew together doesn't meet on the path)", "bonds_to_break": ["W65–F67"], "pairs_that_the_search_drew_together": ["W65–Re53", "F67–Re53"]}, "outcome": "One saddle was found on the path.", "values": [{"quantity": "barrier, for a later part of the step", "definition": "The energy of the saddle less that of the path's start.", "eV": {"r²SCAN+rVV10": 0.02, "rev-vdW-DF2": 0.02, "RPBE": -0.03}, "agreement": "The slab's 2 methods with dispersion span 0.00 eV.", "zero_point_term_to_add_eV": {"r²SCAN+rVV10": -0.01}}, {"quantity": "saddle's energy from the gas, for a later part of the step", "definition": "The energy of the saddle less that of the reactants apart. It's negative where the saddle lies below the gas's level.", "eV": {"r²SCAN+rVV10": -1.24, "rev-vdW-DF2": -0.63, "RPBE": 0.84}, "agreement": "The slab's 2 methods with dispersion agree on the sign, and span 0.61 eV, or 49% of r²SCAN+rVV10's value. RPBE, without dispersion, has the opposite sign to r²SCAN+rVV10.", "zero_point_term_to_add_eV": {"r²SCAN+rVV10": -0.01}}, {"quantity": "reverse barrier, for a part of the step", "definition": "The energy of the saddle less that of the path's end.", "eV": {"r²SCAN+rVV10": 0.47, "rev-vdW-DF2": 0.43, "RPBE": 0.46}, "agreement": "The slab's 2 methods with dispersion span 0.04 eV, or 9% of r²SCAN+rVV10's value.", "zero_point_term_to_add_eV": {"r²SCAN+rVV10": 0.02}}, {"quantity": "largest rise", "definition": "Each method's own largest rise from one state to a later one, between the reactants and the products, among the states that it calculated. In r²SCAN+rVV10 it's from the path's start to the saddle.", "eV": {"r²SCAN+rVV10": 0.02, "rev-vdW-DF2": 0.02, "RPBE": 0.87}, "agreement": "The slab's 2 methods with dispersion span 0.00 eV.", "zero_point_term_to_add_eV": {"r²SCAN+rVV10": -0.01}}, {"quantity": "reaction energy", "definition": "The energy of the path's end less that of the reactants apart. It's negative where the step releases energy. The product is the minimum in which this path ends, and may not be the lowest.", "eV": {"r²SCAN+rVV10": -1.71, "rev-vdW-DF2": -1.06, "RPBE": 0.38}, "agreement": "The slab's 2 methods with dispersion agree on the sign, and span 0.65 eV, or 38% of r²SCAN+rVV10's value. RPBE, without dispersion, has the opposite sign to r²SCAN+rVV10.", "zero_point_term_to_add_eV": {"r²SCAN+rVV10": -0.02}}, {"quantity": "reaction energy to the lowest product found", "definition": "The same equation's energy, to the lowest product of a separate search over sites and conformers, which a learned potential proposed and DFT relaxed. No path to that product was calculated. This case's series take this value. Its route or site, before it relaxed: with the molecule's W brought to a Re atom bonded to nine Re, and its F to a Re atom bonded to nine Re. In it F66 is bonded to Re50, Re55 and Re54.", "eV": {"r²SCAN+rVV10": -1.91, "rev-vdW-DF2": -1.17, "RPBE": 0.38}, "agreement": "The slab's 2 methods with dispersion agree on the sign, and span 0.74 eV, or 39% of r²SCAN+rVV10's value. RPBE, without dispersion, has the opposite sign to r²SCAN+rVV10."}], "rate_constants": {"about": "log₁₀ of rates in s⁻¹ over one saddle at one site, by harmonic transition-state theory. Each takes its method's energies, and r²SCAN+rVV10's quantum vibrations of the atoms that the zero-point terms cover, with those under 50 cm⁻¹ raised to that. The spread is that of the methods with dispersion. It isn't the whole error, since tunnelling, other paths, anharmonic motion and the other atoms' entropy are left out. None is given where a barrier is too low for the theory, or from a molecule that the method binds by under 3kT. They haven't been checked against measurements, and aren't rates of growth or etching.", "tables": [{"of": "Backwards from the path's end over the saddle. That saddle is only a later part's, and an earlier one may lie higher.", "rates": [{"celsius": 100, "log10_per_second": {"r²SCAN+rVV10": 5.4, "rev-vdW-DF2": 5.9, "RPBE": 5.5}, "spread_in_decades": 0.5}, {"celsius": 200, "log10_per_second": {"r²SCAN+rVV10": 6.8, "rev-vdW-DF2": 7.1, "RPBE": 6.8}, "spread_in_decades": 0.3}, {"celsius": 300, "log10_per_second": {"r²SCAN+rVV10": 7.6, "rev-vdW-DF2": 8.0, "RPBE": 7.7}, "spread_in_decades": 0.4}, {"celsius": 400, "log10_per_second": {"r²SCAN+rVV10": 8.3, "rev-vdW-DF2": 8.5, "RPBE": 8.3}, "spread_in_decades": 0.2}]}]}, "states": {"about": "All of these are r²SCAN+rVV10's, unless a key names another method. An atom's number is its place in the cell, and a bonded neighbour is any atom within about 1.3 times the sum of the covalent radii, which at a saddle can be a mere contact. Energies count from the surface before the step, with any arriving gas far away. An imaginary wavenumber is from DFT's curvature along a direction that the optimiser's model gave, so its size is a lower limit. Where a molecule has no bound empty level, its LUMO is a state of its box. A d band's centre is taken from 10 eV below the Fermi level to 5 eV above. The dipole is the whole cell's, and is positive where its positive end is on top.", "in_order": [{"state": "the surface before the step", "is": "a minimum", "bonded_neighbours_Å": {"Re53": "9 Re at 2.62 to 2.75"}, "bader_charges_e": {"Re53": -0.08}, "work_function_eV": 5.12, "d_band_centres_from_the_fermi_level_eV": {"Re53": -0.62}, "dipole_e_Å": 0.11}, {"state": "the arriving gas", "is": "a molecule of WF₆", "lengths_Å": {"W65–F67": 1.84}, "bonded_neighbours_Å": {"W65": "F71 1.84, F70 1.84, F69 1.84, F66 1.84, F67 1.84, F68 1.84", "F67": "W65 1.84"}, "bader_charges_e": {"W65": 3.51, "F67": -0.58}, "homo_lumo_gap_eV": {"r²SCAN+rVV10": 5.94}}, {"state": "the path's start", "is": "a minimum", "energy_eV": -1.27, "lengths_Å": {"W65–F67": 2.22, "W65–Re53": 2.95, "F67–Re53": 3.08}, "bonded_neighbours_Å": {"Re53": "F69 2.23, 9 Re at 2.62 to 2.94, W65 2.95", "W65": "F66 1.87, F71 1.87, F69 1.96, F68 1.97, F70 2.02, F67 2.22, Re52 2.56, Re53 2.95, Re56 3.07", "F67": "Re49 2.09, W65 2.22"}, "bader_charges_e": {"Re53": 0.12, "W65": 2.6, "F67": -0.69, "sum over the atoms from the gas": -1.29}, "work_function_eV": 5.9, "dipole_e_Å": -0.34, "other_bonds_since_the_reactants": "Re49–F67, Re52–W65, Re52–F70, Re53–F69, Re56–W65 and Re56–F68 formed"}, {"state": "the saddle", "is": "a saddle", "energy_eV": -1.24, "lengths_Å": {"W65–F67": 2.49, "W65–Re53": 3.0, "F67–Re53": 3.14}, "imaginary_wavenumber_per_cm": 91, "bonded_neighbours_Å": {"Re53": "F69 2.23, 9 Re at 2.63 to 2.92, W65 3.00", "W65": "F66 1.87, F71 1.87, F68 1.95, F69 1.96, F70 2.00, F67 2.49, Re52 2.55, Re53 3.00, Re56 3.01", "F67": "Re49 2.00, W65 2.49"}, "bader_charges_e": {"Re53": 0.14, "W65": 2.55, "F67": -0.68, "sum over the atoms from the gas": -1.33}, "work_function_eV": 5.84, "dipole_e_Å": -0.31, "other_bonds_since_the_reactants": "Re49–F67, Re52–W65, Re52–F70, Re53–F69, Re56–W65 and Re56–F68 formed"}, {"state": "the path's end", "is": "a minimum", "energy_eV": -1.71, "lengths_Å": {"W65–F67": 3.74, "W65–Re53": 3.18, "F67–Re53": 3.47}, "bonded_neighbours_Å": {"Re53": "F69 2.28, 9 Re at 2.63 to 2.82, W65 3.18", "W65": "F71 1.90, F70 1.95, F68 1.95, F69 1.96, F66 1.96, Re56 2.58, Re52 2.58, Re51 3.07, Re53 3.18", "F67": "Re49 1.90"}, "bader_charges_e": {"Re53": 0.19, "W65": 2.4, "F67": -0.62, "sum over the atoms from the gas": -1.51}, "work_function_eV": 6.02, "dipole_e_Å": -0.41, "other_bonds_since_the_reactants": "Re49–F67, Re51–W65, Re51–F66, Re52–W65, Re52–F70, Re53–F69, Re56–W65 and Re56–F68 formed"}]}, "structures": {"about": "Positions in Å of the reacting groups and the atoms that hold them, with the vacuum along +z. The slab is periodic in its plane, so two bonded atoms may be printed a cell apart. The minima and saddles are r²SCAN+rVV10's.", "the path's start": "Re49 1.40 0.79 12.71; Re51 4.13 -3.98 12.59; Re52 2.65 -1.68 12.74; Re53 4.16 0.85 12.64; Re56 5.53 -1.57 12.66; W65 3.62 -0.89 14.97; F66 4.02 -2.58 15.66; F67 1.91 0.50 14.71; F68 5.58 -1.08 14.86; F69 4.30 0.95 14.86; F70 1.89 -1.91 14.78; F71 2.99 -0.47 16.68", "the saddle": "Re49 1.39 0.80 12.75; Re51 4.13 -3.98 12.60; Re52 2.66 -1.67 12.75; Re53 4.16 0.83 12.64; Re56 5.54 -1.58 12.65; W65 3.72 -1.01 14.97; F66 4.09 -2.71 15.64; F67 1.80 0.56 14.69; F68 5.66 -1.17 14.88; F69 4.29 0.86 14.87; F70 1.94 -1.92 14.81; F71 3.03 -0.52 16.64", "the path's end": "Re49 1.35 0.82 12.82; Re51 4.13 -3.96 12.71; Re52 2.61 -1.62 12.64; Re53 4.14 0.76 12.66; Re56 5.64 -1.62 12.65; W65 4.12 -1.66 14.74; F66 4.15 -3.61 14.95; F67 1.34 0.85 14.72; F68 6.07 -1.68 14.88; F69 4.13 0.30 14.89; F70 2.18 -1.76 14.86; F71 4.11 -1.57 16.63"}, "notes_on_the_results": {"doubts": ["At the path's start W65–F67 lengthened by over a fifth already. No saddle was located for that, and one may lie higher.", "One of the potential's lowest adsorbed complexes reacted as DFT relaxed it, by this step or another, so there may be a way with no barrier, or a deeper well before the saddle."]}, "run_times": ["search for the step's paths with the learned potential PET-MAD and D3(BJ) (71 atoms): 4,290 s on 16 vCPUs (AMD EPYC).", "first guesses at the step's saddles with the learned potential PET-MAD and D3(BJ) (71 atoms): 304 s on 16 vCPUs (AMD EPYC).", "searches for saddles and their ends with a learned potential, and not DFT, 3 runs (71 atoms): 38 to 382 s each on one shared H100.", "turning groups about their bonds, with no energies: 2 s on 4 vCPUs (AMD EPYC).", "relaxations with a learned potential, and not DFT, 2 runs (71 atoms): 17 to 30 s each on one shared H100.", "checks of the proposed structures with the learned potential PET-MAD and D3(BJ), 2 runs (71 atoms): 21 to 120 s each on 8 vCPUs (AMD EPYC, Intel Xeon).", "r²SCAN+rVV10 relaxation in our DFT code, with the learned potential PET-MAD choosing the steps, 9 runs (64 to 71 atoms): 150 to 381 s each on 16 vCPUs (AMD EPYC, Intel Xeon).", "r²SCAN+rVV10 single point in our DFT code, with a search for lower electronic states, 12 runs (64 to 71 atoms): 647 to 2,210 s each on 16 vCPUs (AMD EPYC, AMD EPYC 9755, Intel Xeon, Intel Xeon 6975P-C).", "r²SCAN+rVV10 relaxation of a molecule in our DFT code, with the learned potential PET-MAD choosing the steps (7 atoms): 19 s on 8 vCPUs (AMD EPYC).", "r²SCAN+rVV10 single point of a molecule in our DFT code, with a search for lower electronic states (7 atoms): 31 s on 8 vCPUs (AMD EPYC).", "r²SCAN+rVV10 search for saddles and their ends in our DFT code, with the learned potential PET-MAD choosing the steps (71 atoms): 8,130 s on 16 vCPUs (Intel Xeon).", "r²SCAN+rVV10 relaxation in our DFT code, with the learned potential PET-MAD choosing the steps (71 atoms): 1,199 s on 32 vCPUs (AMD EPYC).", "r²SCAN+rVV10 single point in our DFT code, with a search for lower electronic states (71 atoms): 502 s on 32 vCPUs (AMD EPYC).", "search for the lowest product with the learned potential PET-MAD and D3(BJ) (71 atoms): 270 s on 16 vCPUs (AMD EPYC).", "rev-vdW-DF2 single point in our DFT code, with a search for lower electronic states, 2 runs (64 to 71 atoms): 351 to 503 s each on 16 vCPUs (AMD EPYC).", "RPBE single point in our DFT code, with a search for lower electronic states, 2 runs (64 to 71 atoms): 510 to 706 s each on 16 vCPUs (AMD EPYC 9755, Intel Xeon).", "rev-vdW-DF2 single point of a molecule in our DFT code, with a search for lower electronic states (7 atoms): 14 s on 8 vCPUs (AMD EPYC).", "RPBE single point of a molecule in our DFT code, with a search for lower electronic states (7 atoms): 11 s on 8 vCPUs (AMD EPYC).", "rev-vdW-DF2 single points on 3 structures in our DFT code, with a search for lower electronic states (71 atoms): 1,055 s on 16 vCPUs (AMD EPYC).", "RPBE single points on 3 structures in our DFT code, with a search for lower electronic states (71 atoms): 1,227 s on 16 vCPUs (AMD EPYC).", "r²SCAN+rVV10 force constants by finite differences in our DFT code, 4 runs (64 to 71 atoms): 310 to 4,658 s each on 16 vCPUs (AMD EPYC, AMD EPYC 9755, Intel Xeon).", "r²SCAN+rVV10 force constants by finite differences in our DFT code (7 atoms): 131 s on 8 vCPUs (AMD EPYC)."]}